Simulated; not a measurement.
{"formula": "SrPdPt2", "space_group": "R-3m", "property": "optical response and colour of a metal", "method": {"name": "r²SCAN", "program": "dft", "known_error": "In our tests on 21 metals, its reflectance near 633 nm missed the measured one by 4 percentage points in the median, but by 19 to 28 in copper, TiN and AuAl₂, and in an earlier test by 38 in VN."}, "notes": ["The spectrum is that of independent particles, without local fields or spin–orbit coupling. The free electrons' damping isn't calculated, but taken as 0.1 eV. The transitions between bands are smeared by 0.1 eV, and their lifetimes, which would smooth peaks and dips, are left out.", "A reflectance is a flat surface's at normal incidence, and the colour is that of its mirror reflection in daylight. They and ε are means over polarisations. The film is free-standing and has that mean ε, and the sunlight is AM1.5G. The sphere is far smaller than the wavelength, and a value for a range is a mean over photon energy.", "The lowest plasmon is taken as the first energy at which ε₁ rises through zero with an ε₂ under 2, or under 5 if that zero is sharp."], "values": {"unscreened_plasma_energy_of_free_electrons_eV": 3.27, "least_unscreened_plasma_energy_over_polarisations_eV": 1.72, "polarisation_of_plasmon_and_onset": "across c", "lowest_plasmon_eV": null, "interband_onset_eV": null, "reflectance_percent": {"450 nm": 55, "550 nm": 61, "633 nm": 64, "650 nm": 64}, "permittivity_at_633_nm": {"ε1": -8.5, "ε2": 24}, "interband_ε2": {"0.5 eV": 67, "0.75 eV": 37, "1 eV": 43, "1.25 eV": 26, "1.5 eV": 26, "2 eV": 23, "3 eV": 9.7, "5 eV": 4.9}, "plasmonic_quality_−ε1/ε2_at_633_nm": 0.35, "colour_CIELAB": {"L*": 83, "a*": 0, "b*": 6, "C*": 6}, "sunlight_absorbed_by_an_opaque_piece_percent": 38, "daylight_through_a_10_nm_film_percent": 23, "width_of_hyperbolic_range_eV": 0.0, "absorption_of_a_small_sphere_in_water_um2_per_um3": {"400 to 700 nm": 19, "700 to 1350 nm": 4.4}, "mean_interband_ε2_from_800_to_2500_nm": 37}, "structure": {"cell": {"a": 5.454, "c": 26.865}, "sites": [["Sr", "3a", 0, 0, 0], ["Sr", "6c", 0, 0, 0.1407], ["Pd", "3b", 0, 0, 0.5], ["Pd", "6c", 0, 0, 0.3321], ["Pt", "18h", 0.1659, 0.8341, 0.2501]], "relaxed_in": "r²SCAN", "starting_structure": "a calculated one from the Open Quantum Materials Database"}, "ground_state": {"method": "r²SCAN", "program": "dft", "energy_above_hull_meV_per_atom": 4, "magnetic_order": "none"}, "notes_on_the_results": {"notes": ["The free electrons' plasma energy is 3.27 eV (3.8 across c and 1.7 along c). The plasmon is given for light polarised across c, where the crystal conducts best. That polarisation's ε₁ first rises through zero at 0.88 eV, but with an ε₂ of 43 that is too damped to count as a plasmon. That polarisation has no plasmon up to 24 eV.", "For light polarised across c, the ε₂ of the transitions between bands is already over 1 at 0.3 eV, the lowest energy that is looked at, so no onset is given.", "At 633 nm, depending on the polarisation, it reflects 63% across c and 66% along c, a contrast of 4 points by the unrounded values.", "The absorption of a small sphere of it in water has no strong, clear peak between 0.5 and 5 eV, but rises to 85 μm² per μm³ by 5 eV. The sphere's plasmon needs ε₁ near −3.5 and a small ε₂.", "From 0.95 eV to 1.73 eV, ε₁ is negative for one polarisation and positive for another, and that is the widest of several such stretches. But to count as hyperbolic it has to be larger in size than ε₂ in both, and no such range is 0.05 eV wide. Within that stretch it comes nearest at 1.20 eV, where ε is −18 + 33i across c and 14 + 21i along c."]}, "run_times": {"this_property": ["r²SCAN single point with independent-particle optics (12 atoms, 256 k-points, 224 bands, k·p interpolation between the k-points): 3.0 min on 4 vCPUs (AMD EPYC)."]}}